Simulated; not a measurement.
{"subject": "Diffusion of Pt in place of Ru, with one Ru vacancy, along the Σ3 (111)[1-10] symmetric tilt boundary of RuAl (CsCl type)", "series": ["Vacancies, alone or with a guest, diffusing along the Σ3 (111)[1-10] symmetric tilt boundary of RuAl (CsCl type), in which the moving element changes", "Diffusion of Pt in place of Ru, with one Ru vacancy, along grain boundaries of RuAl (CsCl type), in which the boundary changes"], "method": "Plane-wave PAW r²SCAN, at a cutoff of 570 eV, with no spin–orbit coupling, zero-point energy, tunnelling or entropy. The periodic cell has 112 sites and one defect, 8.4 Å from its images. Its size is fixed, as are the atoms at its second boundary, 12.5 Å away. The perfect crystal's cell has 128 sites, and meshes that are about as dense. A learned potential proposed the defect's forms and the hops between them, some of several atoms at once, within about 4.5 Å of the boundary. An optimiser of ours then relaxed on r²SCAN's forces the forms that might be lowest, and the forms and saddles of the lowest routes, aiming at 0.03 eV/Å, on 6 k-points and with a Gaussian smearing of 0.25 eV. Those runs had no spin. It passed by those of the host's hops that the potential, corrected by the case's DFT results, put about 0.3 eV or more under their route's top. Hops in which atoms pass from site to site in a ring round the cell, or that take an antisite about half its width from the rest of the defect, were left out. Each relaxed hop was traced from end to end, in steps that move no atom by more than about 1 Å, so a short one may have no points but its ends and its top. No frequencies were calculated. Each energy is a single point on 39 k-points, with a search for lower electronic states, extrapolated from a smearing of 0.15 eV. There the program solves a few k-points and interpolates to the rest, and the search's trials take a coarser mesh. The other methods are such single points on r²SCAN's deciding structures, on 39 k-points, scaled to their own volume of RuAl: PBEsol (360 eV, lengths × 0.9975) and RPBE (360 eV, lengths × 1.0131). Lengths, charges and moments are r²SCAN's. A route is a chain of hops that carries Pt on without end, at least partly along the named direction, and its migration barrier is its highest point over that defect's lowest form. A guest and its vacancy or extra atom travel together, within about half the cell's width, so routes on which they part are left out. Of the host's atoms only Ru was sent from site to site, so forms and routes with antisites weren't sought, though any that turned up count. They could raise or lower the barrier. Each migration barrier counts from the lowest state in its own cell, so where the boundary binds the mover it can have a higher one than the crystal and still carry more.", "known_errors": "In random cases without a gap, a second search, twice as hard and on another potential, changed the easiest direction's value by 0.03 eV on average (2% of the mean value), and by over 0.1 eV in 4 of 32, and the other direction's by 0.02 eV on average (1% of the mean value), and by over 0.1 eV in 3 of 32. In tests, mostly of metals' grain boundaries, a new search in a cell of about twice the area changed the easiest direction's value by 0.15 eV on average (8% of the mean value), and by over 0.1 eV in 7 of 12, and the other direction's by 0.13 eV on average (6% of the mean value), and by over 0.1 eV in 3 of 11. One ordered boundary or interface at 0 K isn't a real one, which is more disordered and has many routes. ", "lab_check": "Too few measurements could be compared to pass or fail our migration barriers in conducting compounds. The mean error of r²SCAN was 1.56 eV for 3 loosely measured activation energies of guests in films of TiN (205% of their size, with all of ours too high). Such measurements disagree widely, and a film may have open gaps between its grains.", "clean_boundary": {"method": "r²SCAN", "crystal": "CsCl type", "sigma": 3, "disorientation_deg": 60.0, "energy_J_m2": 1.557, "excess_volume_A": 0.43, "roomiest_hole_radius_A": 2.08, "roomiest_hole_radius_in_the_bulk_A": 1.67, "repeat_in_coincidence_cells": 1, "found_by": "A search of 1,140 trials on interatomic potentials, ranked by the learned PET-MAD, varied the grains' slide, the boundary's number of atoms and its repeat, at the crystal's composition. r²SCAN relaxed the lowest candidates, and this is the lowest of those that ended soundly, or the simplest that ties with it."}, "in_the_perfect_crystal": [{"defect": "Pt in place of Ru, with one Ru vacancy", "searched": {"PET-MAD": {"starts": 20, "forms": 5, "paths": 5}, "r²SCAN": {"forms": 4, "paths": 2}}, "forms": [{"form": "A", "Pt": {"neighbours_A": {"Al": [2.62, 2.63, 2.63, 2.63, 2.64, 2.64, 2.64, 2.64], "Ru": [2.95, 2.95, 2.95, 2.95, 2.99]}, "next_atom_beyond_those_A": 4.22, "Voronoi_volume_A3": 14.1, "from_the_nearest_Ru_site_A": 0.0, "Bader_charge_e": -2.41}, "emptiest_Ru_site_before_it_was_emptied": {"neighbours_A": {"Al": [2.58, 2.58, 2.58, 2.58, 2.58, 2.58, 2.58, 2.58], "Ru": [2.98, 2.98, 2.98, 2.98, 2.98, 2.98]}, "next_atom_beyond_those_A": 4.22, "Voronoi_volume_A3": 13.3}, "nearest_atom_to_that_site_now_A": 2.6, "Pt_to_that_A": 2.99, "over_the_lowest_form_eV": {"r²SCAN": 0.0}}, {"form": "B", "Pt": {"neighbours_A": {"Al": [2.63, 2.63, 2.63, 2.63, 2.63, 2.63, 2.63, 2.63], "Ru": [2.96, 2.97, 2.97, 2.97, 2.97, 2.97]}, "next_atom_beyond_those_A": 4.22, "Voronoi_volume_A3": 13.7, "from_the_nearest_Ru_site_A": 0.0, "Bader_charge_e": -2.3}, "emptiest_Ru_site_before_it_was_emptied": {"neighbours_A": {"Al": [2.58, 2.58, 2.58, 2.58, 2.58, 2.58, 2.58, 2.58], "Ru": [2.98, 2.98, 2.98, 2.98, 2.98, 2.98]}, "next_atom_beyond_those_A": 4.22, "Voronoi_volume_A3": 13.3}, "nearest_atom_to_that_site_now_A": 2.6, "Pt_to_that_A": 6.67, "over_the_lowest_form_eV": {"r²SCAN": 0.04}}, {"form": "C", "Pt": {"neighbours_A": {"Al": [2.63, 2.63, 2.63, 2.63, 2.63, 2.63, 2.63, 2.64], "Ru": [2.97, 2.97, 2.97, 2.97, 2.97, 2.97]}, "next_atom_beyond_those_A": 4.22, "Voronoi_volume_A3": 13.7, "from_the_nearest_Ru_site_A": 0.0, "Bader_charge_e": -2.3}, "emptiest_Ru_site_before_it_was_emptied": {"neighbours_A": {"Al": [2.58, 2.58, 2.58, 2.58, 2.58, 2.58, 2.58, 2.58], "Ru": [2.98, 2.98, 2.98, 2.98, 2.98, 2.98]}, "next_atom_beyond_those_A": 4.22, "Voronoi_volume_A3": 13.3}, "nearest_atom_to_that_site_now_A": 2.53, "Pt_to_that_A": 5.17, "over_the_lowest_form_eV": {"r²SCAN": 0.04}}], "main_hops": [{"hop": 1, "between_forms": ["A", "A"], "atoms_that_move_A": [["Pt", 2.99]], "Pt_at_the_top": {"neighbours_A": {"Al": [2.41, 2.41, 2.41, 2.41]}, "next_atom_beyond_those_A": 3.29, "Voronoi_volume_A3": 18.2, "Bader_charge_e": -1.91}, "top_over_its_two_ends_eV": {"r²SCAN": [2.22, 2.22]}, "top_over_the_lowest_form_eV": {"r²SCAN": 2.22}}, {"hop": 2, "between_forms": ["A", "one that isn't listed"], "atoms_that_move_A": [["Ru", 2.95]], "Ru_at_the_top": {"neighbours_A": {"Al": [2.38, 2.38, 2.39, 2.39]}, "next_atom_beyond_those_A": 3.27, "Voronoi_volume_A3": 17.7, "Bader_charge_e": -1.55}, "top_over_the_lowest_form_eV": {"r²SCAN": 2.25}}], "lowest_route_in_any_direction": {"hops_in_a_repeat": 5, "repeat_A": 2.98, "highest_hop": 2, "migration_barrier_eV": {"r²SCAN": 2.25, "PBEsol": 2.32, "RPBE": 2.09}}}], "at_the_boundary": [{"defect": "Pt in place of Ru, with one Ru vacancy", "searched": {"PET-MAD": {"starts": 50, "forms": 28, "paths": 98}, "r²SCAN": {"forms": 9, "paths": 6, "further_tops_looked_at": 9}}, "forms": [{"form": "A", "Pt": {"height_A": 1.05, "neighbours_A": {"Al": [2.58, 2.58, 2.58, 2.6, 2.61, 2.61, 2.61], "Ru": [2.92, 2.92, 2.93]}, "next_atom_beyond_those_A": 3.81, "Voronoi_volume_A3": 15.8, "from_the_nearest_Ru_site_A": 0.11, "Bader_charge_e": -2.64}, "emptiest_Ru_site_before_it_was_emptied": {"height_A": 1.16, "neighbours_A": {"Ru": [2.32, 2.83, 2.83, 2.83], "Al": [2.56, 2.56, 2.56, 2.6, 2.7, 2.7, 2.7]}, "next_atom_beyond_those_A": 3.96, "Voronoi_volume_A3": 13.6}, "nearest_atom_to_that_site_now_A": 2.21, "Pt_to_that_A": 2.21, "over_the_lowest_form_eV": {"r²SCAN": 0.0}}, {"form": "B", "Pt": {"height_A": 2.73, "neighbours_A": {"Al": [2.55, 2.55, 2.58, 2.65, 2.69, 2.69, 2.69, 2.72], "Ru": [2.88, 2.88, 2.93, 2.93, 2.98]}, "next_atom_beyond_those_A": 4.15, "Voronoi_volume_A3": 13.9, "from_the_nearest_Ru_site_A": 0.12, "Bader_charge_e": -2.37}, "emptiest_Ru_site_before_it_was_emptied": {"height_A": 1.16, "neighbours_A": {"Ru": [2.32, 2.83, 2.83, 2.83], "Al": [2.56, 2.56, 2.56, 2.6, 2.7, 2.7, 2.7]}, "next_atom_beyond_those_A": 3.96, "Voronoi_volume_A3": 13.6}, "nearest_atom_to_that_site_now_A": 1.79, "Pt_to_that_A": 2.9, "over_the_lowest_form_eV": {"r²SCAN": 0.47}}, {"form": "C", "Pt": {"height_A": 1.18, "neighbours_A": {"Ru": [2.49, 2.84, 2.84, 2.85], "Al": [2.54, 2.56, 2.58, 2.58, 2.66, 2.66, 2.66]}, "next_atom_beyond_those_A": 3.97, "Voronoi_volume_A3": 13.7, "from_the_nearest_Ru_site_A": 0.02, "Bader_charge_e": -2.52}, "emptiest_Ru_site_before_it_was_emptied": {"height_A": 1.16, "neighbours_A": {"Ru": [2.32, 2.83, 2.83, 2.83], "Al": [2.56, 2.56, 2.56, 2.6, 2.7, 2.7, 2.7]}, "next_atom_beyond_those_A": 3.96, "Voronoi_volume_A3": 13.6}, "nearest_atom_to_that_site_now_A": 1.75, "Pt_to_that_A": 4.22, "over_the_lowest_form_eV": {"r²SCAN": 0.99}}, {"form": "D", "Pt": {"height_A": 1.2, "neighbours_A": {"Ru": [2.49, 2.87, 2.87], "Al": [2.52, 2.52, 2.54, 2.59, 2.67, 2.71, 2.71]}, "next_atom_beyond_those_A": 4.02, "Voronoi_volume_A3": 14.2, "from_the_nearest_Ru_site_A": 0.04, "Bader_charge_e": -2.7}, "emptiest_Ru_site_before_it_was_emptied": {"height_A": 2.61, "neighbours_A": {"Al": [2.52, 2.52, 2.52, 2.61, 2.69, 2.69, 2.69, 2.76], "Ru": [2.83, 2.83, 2.83, 3.08, 3.08, 3.08]}, "next_atom_beyond_those_A": 4.22, "Voronoi_volume_A3": 13.5}, "nearest_atom_to_that_site_now_A": 2.37, "Pt_to_that_A": 2.81, "over_the_lowest_form_eV": {"r²SCAN": 1.27}}, {"form": "E", "Pt": {"height_A": 1.21, "neighbours_A": {"Ru": [2.48, 2.86, 2.86, 2.87], "Al": [2.54, 2.56, 2.57, 2.57, 2.69, 2.69, 2.77]}, "next_atom_beyond_those_A": 4.0, "Voronoi_volume_A3": 14.0, "from_the_nearest_Ru_site_A": 0.05, "Bader_charge_e": -2.41}, "emptiest_Ru_site_before_it_was_emptied": {"height_A": 2.61, "neighbours_A": {"Al": [2.52, 2.52, 2.52, 2.61, 2.69, 2.69, 2.69, 2.76], "Ru": [2.83, 2.83, 2.83, 3.08, 3.08, 3.08]}, "next_atom_beyond_those_A": 4.22, "Voronoi_volume_A3": 13.5}, "nearest_atom_to_that_site_now_A": 2.36, "Pt_to_that_A": 4.54, "over_the_lowest_form_eV": {"r²SCAN": 1.43}}], "main_hops": [{"hop": 1, "between_forms": ["D", "B"], "atoms_that_move_A": [["Pt", 2.88]], "Pt_at_the_top": {"height_A": 1.76, "neighbours_A": {"Al": [2.36, 2.36, 2.44, 2.45], "Ru": [2.79]}, "next_atom_beyond_those_A": 3.21, "Voronoi_volume_A3": 17.3, "Bader_charge_e": -1.99}, "top_over_its_two_ends_eV": {"r²SCAN": [1.31, 2.11]}, "top_over_the_lowest_form_eV": {"r²SCAN": 2.58}}, {"hop": 2, "between_forms": ["one that isn't listed", "one that isn't listed"], "atoms_that_move_A": [["Ru", 2.88]], "Ru_at_the_top": {"height_A": 1.74, "neighbours_A": {"Al": [2.35, 2.35, 2.42, 2.48], "Ru": [2.58]}, "next_atom_beyond_those_A": 3.09, "Voronoi_volume_A3": 16.6, "Bader_charge_e": -1.6}, "top_over_the_lowest_form_eV": {"r²SCAN": 2.68}}, {"hop": 3, "between_forms": ["D", "C"], "atoms_that_move_A": [["Ru", 2.86]], "Ru_at_the_top": {"height_A": 1.76, "neighbours_A": {"Al": [2.35, 2.37, 2.45, 2.48], "Ru": [2.55]}, "next_atom_beyond_those_A": 3.03, "Voronoi_volume_A3": 16.5, "Bader_charge_e": -1.56}, "top_over_its_two_ends_eV": {"r²SCAN": [1.5, 1.78]}, "top_over_the_lowest_form_eV": {"r²SCAN": 2.77}}, {"hop": 4, "between_forms": ["E", "C"], "atoms_that_move_A": [["Ru", 2.9], ["Ru", 1.8]], "Ru_at_the_top": {"height_A": 1.77, "neighbours_A": {"Al": [2.36, 2.36, 2.43, 2.48], "Ru": [2.58]}, "next_atom_beyond_those_A": 2.93, "Voronoi_volume_A3": 16.4, "Bader_charge_e": -1.59}, "top_over_its_two_ends_eV": {"r²SCAN": [1.39, 1.82]}, "top_over_the_lowest_form_eV": {"r²SCAN": 2.82}}], "lowest_route_along_[1-10]": {"hops_in_a_repeat": 12, "repeat_A": {"[1-10]": 2.11, "[11-2]": 3.65}, "highest_hop": 4, "migration_barrier_eV": {"r²SCAN": 2.82, "PBEsol": 2.95, "RPBE": 2.67}}, "lowest_route_along_[11-2]": {"hops_in_a_repeat": 12, "repeat_A": {"[1-10]": 2.11, "[11-2]": 3.65}, "highest_hop": 4, "migration_barrier_eV": {"r²SCAN": 2.82, "PBEsol": 2.95, "RPBE": 2.67}}}], "result": {"in the perfect crystal": {"migration_barrier_eV": {"r²SCAN": 2.25, "PBEsol": 2.32, "RPBE": 2.09}}, "along [1-10]": {"migration_barrier_eV": {"r²SCAN": 2.82, "PBEsol": 2.95, "RPBE": 2.67}}, "along [11-2]": {"migration_barrier_eV": {"r²SCAN": 2.82, "PBEsol": 2.95, "RPBE": 2.67}}, "segregation_energy_eV_negative_if_bound": {"r²SCAN": -0.83, "PBEsol": -0.94, "RPBE": -0.82}, "easiest_top_over_the_lowest_state_in_the_perfect_crystal_eV": {"r²SCAN": 1.99, "PBEsol": 2.01, "RPBE": 1.85}, "easiest_direction_less_the_perfect_crystal_eV": {"r²SCAN": 0.57, "PBEsol": 0.63, "RPBE": 0.59}, "agreement": "The methods agree on the sign. In r²SCAN, PBEsol and RPBE the migration barrier is higher along the boundary. They span 0.06 eV, or 10% of the largest.", "with_the_segregation_energy_counted": {"about": "That difference plus the segregation energy is the change in the activation energy of the flux that this defect carries, while it's dilute and in equilibrium with the perfect crystal. A strongly bound one soon fills its sites, and then gains less. Another defect may carry more.", "easiest_direction_less_the_perfect_crystal_eV": {"r²SCAN": -0.26, "PBEsol": -0.31, "RPBE": -0.23}, "agreement": "The methods agree on the sign. In r²SCAN, PBEsol and RPBE that flux has a lower activation energy along the boundary. They span 0.08 eV, or 26% of the largest."}, "log10_rates": {"about": "The common logarithm of (kT/h) exp(−E/kT), per second, with that migration barrier as E. The prefactor is assumed, and entropies and correlation are left out, so it may be off by a few powers of ten. It's for a defect that is already there.", "at_100_C": {"easiest direction": {"r²SCAN": -25.2, "PBEsol": -27.0, "RPBE": -23.2, "spread": 3.8}, "perfect crystal": {"r²SCAN": -17.5, "PBEsol": -18.4, "RPBE": -15.3, "spread": 3.1}}, "at_400_C": {"easiest direction": {"r²SCAN": -8.0, "PBEsol": -8.9, "RPBE": -6.8, "spread": 2.1}, "perfect crystal": {"r²SCAN": -3.7, "PBEsol": -4.2, "RPBE": -2.5, "spread": 1.7}}}}, "structures": {"of": "Pt in place of Ru, with one Ru vacancy, at the boundary, relaxed in r²SCAN", "cell_A": [[8.4373, 0.0, 0.0], [4.2186, 7.3069, 0.0], [0.0, 0.0, 24.9677]], "boundary_at_z_A": 12.48, "symbols": "Al Al Al Al Al Al Al Al Al Al Al Al Ru Ru Ru Ru Ru Ru Ru Ru Al Al Al Al Al Al Al Al Al Al Al Al Al Al Al Al Al Al Al Al Al Al Al Al Al Al Al Al Al Al Al Al Al Al Al Al Al Al Al Al Al Al Al Al Ru Ru Ru Ru Ru Ru Ru Ru Ru Ru Ru Ru Ru Ru Ru Ru Ru Ru Ru Ru Ru Ru Ru Ru Ru Ru Ru Ru Ru Ru Ru Ru Ru Ru Ru Ru Ru Ru Ru Ru Ru Ru Ru Ru Ru Ru Pt", "lowest_form_A": [[4.22, 1.22, 0.0], [2.11, 2.44, 1.96], [2.11, 2.44, 23.01], [6.33, 4.87, 0.0], [4.22, 6.09, 1.96], [4.22, 6.09, 23.01], [8.44, 1.22, 0.0], [6.33, 2.44, 1.96], [6.33, 2.44, 23.01], [10.55, 4.87, 0.0], [8.44, 6.09, 1.96], [8.44, 6.09, 23.01], [2.11, 0.0, 1.16], [2.11, 0.0, 23.81], [4.22, 3.65, 1.16], [4.22, 3.65, 23.81], [6.33, 0.0, 1.16], [6.33, 0.0, 23.81], [8.44, 3.65, 1.16], [8.44, 3.65, 23.81], [2.11, -0.0, 3.77], [4.22, 1.22, 5.38], [2.11, 2.44, 7.14], [2.11, 0.0, 8.84], [4.21, 1.21, 10.56], [2.11, 2.38, 12.5], [4.17, 1.19, 14.42], [2.11, 0.0, 16.07], [2.11, 2.43, 17.84], [4.22, 1.22, 19.59], [2.11, -0.0, 21.19], [4.22, 3.65, 3.76], [6.33, 4.87, 5.38], [4.22, 6.09, 7.14], [4.22, 3.65, 8.74], [6.33, 4.89, 10.55], [4.26, 6.12, 12.5], [6.33, 4.93, 14.42], [4.23, 3.65, 16.24], [4.22, 6.09, 17.84], [6.33, 4.87, 19.59], [4.22, 3.65, 21.21], [6.33, -0.0, 3.76], [8.44, 1.22, 5.38], [6.33, 2.44, 7.14], [6.33, 0.0, 8.74], [8.45, 1.21, 10.56], [6.33, 2.44, 12.48], [8.49, 1.19, 14.42], [6.33, 0.02, 16.24], [6.33, 2.44, 17.82], [8.44, 1.22, 19.58], [6.33, 0.0, 21.21], [8.44, 3.65, 3.76], [10.55, 4.87, 5.37], [8.44, 6.09, 7.14], [8.43, 3.65, 8.74], [10.55, 4.87, 10.54], [8.39, 6.12, 12.5], [10.55, 4.87, 14.43], [8.43, 3.65, 16.24], [8.43, 6.09, 17.84], [10.55, 4.87, 19.6], [8.44, 3.65, 21.21], [4.22, 1.22, 2.62], [2.11, 2.43, 4.5], [2.11, 0.0, 6.28], [4.21, 1.21, 8.03], [2.11, 2.48, 9.89], [2.11, 2.47, 15.08], [4.2, 1.21, 16.94], [2.11, 0.0, 18.67], [2.11, 2.43, 20.47], [4.22, 1.22, 22.35], [6.33, 4.87, 2.62], [4.22, 6.09, 4.5], [4.22, 3.65, 6.25], [6.33, 4.89, 8.03], [4.18, 6.07, 9.88], [4.23, 3.65, 11.34], [4.23, 3.65, 13.64], [4.19, 6.08, 15.08], [6.33, 4.89, 16.94], [4.22, 3.65, 18.72], [4.22, 6.09, 20.47], [6.33, 4.87, 22.35], [8.44, 1.22, 2.62], [6.33, 2.43, 4.5], [6.33, 0.0, 6.25], [8.45, 1.21, 8.03], [6.33, 2.44, 9.89], [6.33, 0.01, 11.34], [6.33, 0.02, 13.65], [6.33, 2.44, 15.07], [8.46, 1.21, 16.94], [6.33, 0.0, 18.72], [6.33, 2.44, 20.46], [8.44, 1.22, 22.35], [10.55, 4.87, 2.62], [8.44, 6.09, 4.5], [8.44, 3.65, 6.25], [10.55, 4.87, 7.99], [8.47, 6.07, 9.88], [8.43, 3.65, 11.34], [8.42, 3.65, 13.64], [8.46, 6.08, 15.08], [10.55, 4.87, 16.98], [8.44, 3.65, 18.72], [8.44, 6.09, 20.47], [10.55, 4.87, 22.35], [2.11, 0.0, 11.44]], "top_of_the_easiest_route_A": [[4.22, 1.22, 0.0], [2.11, 2.44, 1.96], [2.11, 2.44, 23.01], [6.33, 4.87, 0.0], [4.22, 6.09, 1.96], [4.22, 6.09, 23.01], [8.44, 1.22, 0.0], [6.33, 2.44, 1.96], [6.33, 2.44, 23.01], [10.55, 4.87, 0.0], [8.44, 6.09, 1.96], [8.44, 6.09, 23.01], [2.11, 0.0, 1.16], [2.11, 0.0, 23.81], [4.22, 3.65, 1.16], [4.22, 3.65, 23.81], [6.33, 0.0, 1.16], [6.33, 0.0, 23.81], [8.44, 3.65, 1.16], [8.44, 3.65, 23.81], [2.11, -0.01, 3.76], [4.21, 1.22, 5.37], [2.1, 2.43, 7.09], [2.12, -0.02, 8.75], [4.18, 1.34, 10.57], [1.89, 2.31, 12.24], [4.4, 1.08, 14.41], [2.1, -0.05, 16.27], [2.12, 2.45, 17.91], [4.22, 1.22, 19.59], [2.11, 0.0, 21.22], [4.22, 3.65, 3.78], [6.32, 4.86, 5.38], [4.22, 6.08, 7.12], [4.22, 3.65, 8.9], [6.19, 4.8, 10.59], [4.29, 6.17, 12.48], [6.31, 4.89, 14.4], [4.33, 3.73, 16.25], [4.22, 6.08, 17.84], [6.34, 4.88, 19.61], [4.22, 3.66, 21.21], [6.32, -0.01, 3.74], [8.44, 1.21, 5.36], [6.32, 2.43, 7.13], [6.32, 0.0, 8.67], [8.41, 1.23, 10.47], [6.36, 2.46, 12.47], [8.41, 1.27, 14.44], [6.32, 0.01, 16.16], [6.32, 2.44, 17.84], [8.44, 1.22, 19.6], [6.33, 0.0, 21.2], [8.43, 3.65, 3.75], [10.54, 4.86, 5.37], [8.43, 6.08, 7.14], [8.42, 3.66, 8.73], [10.63, 4.78, 10.56], [8.35, 6.15, 12.57], [10.46, 5.12, 14.37], [8.41, 3.68, 16.22], [8.46, 6.1, 17.86], [10.55, 4.88, 19.58], [8.44, 3.66, 21.21], [4.22, 1.22, 2.62], [2.11, 2.43, 4.49], [2.11, -0.01, 6.25], [4.21, 1.23, 8.01], [2.08, 2.43, 9.75], [2.13, 0.26, 13.81], [4.21, 1.25, 16.92], [2.1, 0.02, 18.73], [2.12, 2.44, 20.49], [4.22, 1.22, 22.36], [6.32, 4.87, 2.62], [4.22, 6.08, 4.5], [4.21, 3.65, 6.29], [6.31, 4.86, 8.03], [4.18, 6.09, 9.83], [4.11, 3.63, 11.98], [3.06, 3.01, 14.25], [4.23, 6.06, 15.09], [6.36, 4.88, 17.0], [4.22, 3.66, 18.73], [4.22, 6.09, 20.47], [6.33, 4.87, 22.35], [8.44, 1.22, 2.62], [6.32, 2.43, 4.5], [6.32, -0.01, 6.22], [8.44, 1.21, 7.97], [6.32, 2.41, 9.85], [6.27, -0.03, 11.21], [6.39, 0.06, 13.5], [6.3, 2.5, 15.1], [8.45, 1.22, 16.93], [6.33, 0.0, 18.69], [6.33, 2.43, 20.47], [8.44, 1.22, 22.36], [10.55, 4.87, 2.62], [8.43, 6.08, 4.5], [8.43, 3.66, 6.24], [10.55, 4.86, 8.0], [8.49, 6.08, 9.91], [8.38, 3.72, 11.3], [8.56, 3.64, 13.64], [8.38, 6.08, 15.19], [10.57, 4.84, 16.89], [8.45, 3.64, 18.71], [8.44, 6.09, 20.47], [10.55, 4.88, 22.36], [2.11, -0.06, 11.28]]}, "run_times": ["search for forms and paths on the learned potential PET-MAD (111 atoms): 754 s on 16 vCPUs (AMD EPYC).", "r²SCAN relaxations of forms, paths and saddles in the DFT code, 8 runs (111 atoms): 11 to 80 s each on one H100.", "force constants on the learned potential PET-MAD, from which DFT's optimiser starts, 6 runs (111 atoms): 28 to 153 s each on 8 vCPUs (AMD EPYC, Intel Xeon).", "search for forms and paths on the learned potential PET-MAD, 10 runs (111 to 127 atoms): 2 to 176 s each on 8 vCPUs (AMD EPYC, Intel Xeon).", "r²SCAN single point, with a search for lower electronic states, in the DFT code, 15 runs (111 to 127 atoms): 34 to 59 s each on one H100.", "PBEsol stresses of the perfect crystal, for its lattice, in the DFT code (2 atoms): 5 s on 16 vCPUs (AMD EPYC).", "PBEsol single point, with a search for lower electronic states, in the DFT code, 4 runs (111 to 112 atoms): 267 to 428 s each on 8 vCPUs (AMD EPYC, AMD EPYC 9755).", "RPBE stresses of the perfect crystal, for its lattice, in the DFT code (2 atoms): 5 s on 16 vCPUs (AMD EPYC).", "RPBE single point, with a search for lower electronic states, in the DFT code, 4 runs (111 to 112 atoms): 218 to 351 s each on 8 vCPUs (AMD EPYC, AMD EPYC 9755).", "r²SCAN relaxations of forms, paths and saddles in the DFT code, 5 runs (127 atoms): 211 to 762 s each on 8 vCPUs (AMD EPYC 9755).", "PBEsol single point, with a search for lower electronic states, in the DFT code, 4 runs (127 atoms): 19 to 27 s each on one H100.", "RPBE single point, with a search for lower electronic states, in the DFT code, 4 runs (127 atoms): 19 to 20 s each on one H100.", "r²SCAN single point, with a search for lower electronic states, in the DFT code (128 atoms): 607 s on 16 vCPUs (Intel Xeon).", "PBEsol single point, with a search for lower electronic states, in the DFT code (128 atoms): 17 s on one H200.", "RPBE single point, with a search for lower electronic states, in the DFT code (128 atoms): 17 s on one H200."]}